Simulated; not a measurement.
{"formula": "Al2AmSe4", "space_group": "Cccm", "property": "band gap", "method": {"name": "HSE06, without phonons or spin–orbit coupling, but for the values that name the coupling", "program": "our DFT code", "known_error": "We have no test on such magnets, and in our tests on four magnetic dioxides of actinides HSE06 missed the measured gap by 0.3 eV on average."}, "notes": ["With americium this gap may depend on the code: in our one test, of its diiodide, VASP's was 0.4 eV narrower than our DFT code's.", "That is with the moments along c, and is only an estimate, since a magnet's band edges may be other states in the two methods.", "The remaining notes are on the crystal's structure and ground state.", "Nearly all the compounds of Am from which the hull is built are copies of like elements' compounds, so a missing competing phase is likelier than usual.", "A partly filled 5f shell has several states in r²SCAN, and a calculation can end in one that is up to 0.1 eV per atom above the lowest, with another gap and another ranking of the magnetic orders. In our tests against measurement, r²SCAN bound trivalent americium too weakly, by about 0.8 eV for each Am atom, and tetravalent by 0.4. So it can make americium divalent where it really isn't.", "The ground state's moments on americium are the spins alone, without the orbital moments that spin–orbit coupling brings. In trivalent americium, the usual kind, the orbital moment cancels the spin, so americium may really have no moment.", "r²SCAN puts the filled 5f levels of americium too high and the empty ones too low, so the real gap may be much wider than r²SCAN's.", "r²SCAN+rVV10 can choose the wrong magnetic order, or give one to a crystal that really has none."], "caution": "The crystal's structure or ground state is in some doubt; see the notes after the results.", "values": {"band_gap_eV": 2.21, "gap_type": "direct", "valence_top_at": "Γ", "conduction_bottom_at": "Γ", "least_direct_gap_eV": 2.21, "band_gap_with_spin_orbit_eV": 1.62}, "structure": {"cell": {"a": 6.214, "b": 10.717, "c": 10.762}, "sites": [["Al", "8l", 0.0011, 0.2591, 0], ["Am", "4a", 0, 0, 0.25], ["Se", "8k", 0.25, 0.25, 0.1701], ["Se", "8l", 0.2365, 0.9199, 0]], "relaxed_in": "r²SCAN+rVV10", "starting_structure": "a guess, made by putting other elements into another crystal's structure, with its cell estimated from like compounds, by learned potentials and a fit to DFT's volumes"}, "ground_state": {"method": "r²SCAN+rVV10", "program": "our DFT code", "energy_above_hull_meV_per_atom": 0, "band_gap_eV": 1.0, "band_gap_with_spin_orbit_eV": 0.41, "magnetic_order": "ferromagnetic"}, "notes_on_the_results": {"notes": ["Both edges belong to the majority spin.", "The gap with spin–orbit coupling is HSE06's, less the 0.59 eV that the coupling takes from the gap in r²SCAN+rVV10 on this structure.", "The remaining notes are on the crystal's structure and ground state.", "One compound that might be among its lowest competing phases, Al₅Am₉Se₂₁ (structure by analogy, space group R3, with 70 atoms in its primitive cell), went uncalculated, so the energy above the hull may be too low."]}, "run_times": {"this_property": ["Our DFT code, HSE06 single point with band energies (14 atoms, 24 k-points, bands at 5 k-points, spin-polarised): 7.2 min on 16 vCPUs (Intel Xeon).", "Our DFT code, PBEsol+U single point (14 atoms, 12 k-points, spin-polarised): 47 s on 4 vCPUs (Intel Xeon).", "Our DFT code, HSE06 single point (14 atoms, 24 k-points, spin-polarised): 3.0 min on 16 vCPUs (Intel Xeon).", "Together these used 2.8 vCPU-hours."]}}